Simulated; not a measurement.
{"material": "amorphous SiO₂/largely crystalline HfO₂ with an oxide layer of Tb", "family": "dipole layers between amorphous silica and largely crystalline hafnia", "design": {"dopant": "Tb", "codopant": null, "share": 50}, "added_cations_1e14_per_cm2": {"Tb": 7.26}, "method": "Learned potentials made this structure. NEP89 quenched the two films, and PET-MAD relaxed them, and then, with every mass set to 25 u, melted the middle of the stack at 5000 K, held it at 3200 K for 4.5 ps, cooled it to 1400 K in 9 ps and then to 100 K, and relaxed it. r²SCAN in our DFT code at 500 eV (PAW, Γ point, dipole correction) then relaxed it for up to 12 steps, towards 0.12 eV/Å. Atoms tagged 0 stayed where the potentials put them, and those tagged 2 moved as one body. The undoped stacks' and crystalline oxides' values were calculated beforehand in our DFT code, with the same PAW files. A threshold shift is the vacuum step of a blank, which is the same stack with a layer of HfO₂, less this stack's. The learned potential is poor for open 4f shells, so it melted Y in place of Tb, and only the DFT relaxation tells the two apart. There Tb is trivalent, with its 4f electrons held in the core, so their levels are left out of the gap.", "check_against_measurements": "This method missed its check: for six elements, differences between mean shifts were 0.32 V off, where 0.25 was allowed and predicting no change gives 0.44. That supports a large change's direction, and not its size. The other quantities are unchecked. No measured shift was compared for Tb.", "limits": "There is no silicon channel, gate metal or fixed charge, and the layer was put at the interface by hand. The potentials have no explicit long-range electrostatics. PET-MAD's energies favour large dipoles more than r²SCAN's do, so it probably exaggerates differences between layers. The slab's free faces can set its gap. The melt's height is fixed by an assumed volume for each oxide, which the added thickness mostly repeats.", "note": "This is one small glass. Its step scatters from glass to glass by 0.6 to 1.2 V, depending on the layer, so only the mean of many is a prediction. A state's shares are as our DFT code divides it among the atoms, and another division would give other shares.", "caution": "Some of these results are doubtful; see the notes after them.", "zero_of_the_shifts": "The blank only adds HfO₂ to HfO₂, which should shift nothing, yet its vacuum step lies 0.26 ± 0.05 V from that of the stack with no layer, for an unknown cause. So the zero of these shifts is unsure by about that much, and those from the blank were mostly more negative than the measured ones.", "threshold_shift_of_all_cells_V": {"mean": -0.387, "standard_error": 0.08, "cells": 128, "mean_from_the_stack_with_no_layer": -0.123}, "r2SCAN": {"vacuum_step_hafnia_less_silica_eV": -0.179, "slab_gap_eV": 3.841, "highest_filled_state_shares": {"O": 0.95, "Si": 0.01, "Hf": 0.02, "Tb": 0.02}, "lowest_empty_state_shares": {"O": 0.64, "Si": 0.32, "Hf": 0.0, "Tb": 0.04}, "threshold_shift_V": -1.444, "largest_force_left_eV_per_angstrom": 0.162, "dopants": {"Tb": {"effective_coordination_number": 5.05, "oxygen_bond_angstrom": 2.282, "share_of_its_oxygens_on_Si": 0.47, "share_of_its_oxygens_on_Hf": 0.57}}, "Si_O_Si_bridges": 41, "oxygens_on_one_Si": 14, "O_O_bonds": 0}, "structure_from_the_learned_potentials": {"cell_angstrom": [10.5, 10.5, 29.0], "elements": "O Si O Si O O O Si Si Si Si O O O O O O O Si O O O O O O O O Si Si O O O Si Si Si Si O O O O O Si O Si Si O O Si O O O Si Si Si O O Si O O O O O O O O O O Si Si O O Si O O O O Hf O Hf O Hf O O O O O O O Hf O O O O Hf O Hf Hf Hf Hf Hf O O O O O O O O Hf Hf O O O O O O O O Hf Hf O O Hf O Hf O O Hf O Hf O Hf O O Hf O Hf O Hf Hf O Hf O O O O Tb Tb O O Tb O O Tb Tb O O Tb O Tb Tb O O O", "tags": "11100011011101111000110011011101001011001111000111100000000100000100000112211211111112122112122122112222121111211122211212222222211211212212112211111111111111111111", "positions_angstrom": [[8.821, 3.376, 11.717], [3.126, 1.675, 12.325], [6.264, 2.933, 9.462], [8.991, 2.382, 6.324], [5.299, 9.043, 7.223], [9.316, 6.219, 5.238], [10.024, 0.367, 14.677], [9.358, 2.047, 11.027], [4.609, 7.704, 7.806], [9.8, 5.075, 14.088], [5.952, 4.469, 9.966], [2.13, 9.403, 10.401], [9.418, 9.768, 7.585], [0.069, 2.325, 10.037], [6.775, 5.562, 9.172], [1.539, 7.311, 11.802], [4.617, 9.778, 11.229], [3.86, 3.095, 8.111], [1.38, 1.75, 6.683], [6.755, 5.609, 5.23], [7.367, 2.861, 16.545], [4.279, 8.012, 9.366], [10.026, 8.776, 5.237], [5.055, 3.831, 5.972], [2.45, 3.078, 12.825], [8.188, 1.304, 10.202], [8.08, 2.36, 7.678], [3.721, 9.487, 9.962], [8.261, 4.875, 11.609], [6.628, 4.707, 11.458], [10.437, 7.407, 7.436], [9.957, 1.229, 12.279], [5.292, 5.45, 5.904], [2.692, 6.386, 6.255], [1.634, 2.293, 9.685], [8.342, 5.941, 8.864], [0.677, 4.734, 13.362], [9.051, 5.487, 10.259], [0.071, 2.704, 6.596], [8.96, 0.892, 5.619], [1.964, 3.95, 9.664], [0.882, 8.605, 11.099], [8.715, 5.637, 12.962], [9.572, 10.394, 13.186], [9.948, 10.167, 6.087], [8.339, 5.241, 7.423], [8.464, 3.611, 5.405], [7.261, 1.734, 8.93], [7.963, 10.248, 13.284], [0.079, 9.279, 12.436], [4.331, 4.908, 9.802], [4.161, 2.634, 6.589], [5.199, 0.071, 7.738], [8.218, 5.172, 5.804], [0.951, 0.298, 6.085], [2.693, 2.35, 5.917], [10.4, 7.28, 5.805], [2.547, 5.174, 7.348], [3.906, 0.121, 8.716], [10.293, 8.529, 9.887], [8.208, 7.57, 8.704], [5.4, 6.366, 7.271], [3.919, 6.022, 5.221], [6.625, 0.3, 8.446], [1.715, 1.569, 8.246], [2.586, 1.586, 10.754], [4.995, 1.237, 6.612], [9.597, 8.398, 8.435], [3.162, 4.442, 8.676], [3.12, 7.67, 7.149], [1.366, 6.71, 5.403], [3.765, 5.964, 15.237], [2.367, 6.555, 15.857], [1.838, 9.738, 23.775], [1.839, 6.24, 23.779], [7.323, 5.874, 16.254], [3.892, 4.56, 19.535], [1.837, 2.738, 23.776], [6.707, 2.723, 18.527], [5.293, 4.371, 18.067], [4.048, 1.028, 19.589], [2.967, 9.376, 16.014], [2.87, 2.727, 19.827], [2.812, 6.487, 19.305], [5.445, 9.776, 20.154], [4.244, 4.491, 21.766], [5.18, 8.228, 18.054], [9.493, 4.496, 21.765], [2.989, 7.989, 23.351], [7.705, 7.632, 18.668], [0.225, 9.76, 20.105], [9.497, 7.988, 21.766], [9.304, 3.584, 14.687], [2.986, 0.989, 23.348], [6.764, 0.991, 21.962], [8.619, 4.482, 16.497], [0.403, 9.738, 22.246], [5.654, 6.24, 22.25], [4.973, 9.034, 15.929], [9.527, 8.085, 19.588], [9.49, 0.995, 21.763], [1.518, 4.491, 21.961], [9.53, 9.742, 23.714], [9.528, 2.743, 23.715], [5.342, 6.246, 20.013], [9.531, 6.24, 23.721], [7.995, 0.82, 18.046], [10.293, 4.214, 17.818], [4.033, 7.979, 19.721], [9.389, 4.323, 19.7], [6.768, 4.492, 21.96], [2.958, 1.271, 17.804], [0.219, 2.765, 20.04], [10.283, 6.177, 20.01], [4.24, 0.99, 21.765], [7.09, 6.24, 23.779], [4.28, 9.741, 23.723], [2.976, 9.683, 19.417], [6.278, 6.299, 17.818], [8.235, 0.991, 23.347], [0.248, 8.076, 17.982], [4.28, 6.238, 23.719], [8.24, 7.989, 23.35], [1.523, 7.99, 21.96], [2.986, 4.488, 23.35], [7.087, 2.742, 23.777], [6.77, 7.989, 21.962], [5.65, 2.741, 22.249], [7.089, 9.739, 23.776], [9.422, 0.913, 19.597], [8.268, 9.73, 19.951], [5.651, 9.739, 22.25], [8.189, 2.621, 19.88], [6.915, 9.394, 16.53], [0.401, 2.741, 22.246], [2.548, 4.382, 17.978], [8.238, 4.491, 23.349], [1.515, 0.99, 21.959], [1.499, 2.681, 18.184], [0.403, 6.241, 22.25], [7.794, 4.755, 18.521], [6.806, 9.629, 18.591], [4.245, 7.996, 21.768], [4.277, 2.74, 23.718], [5.5, 1.048, 18.152], [5.388, 2.751, 20.129], [5.727, 10.473, 12.9], [3.992, 2.362, 15.966], [9.923, 5.863, 15.491], [4.69, 8.866, 13.984], [1.199, 6.095, 17.523], [4.933, 6.888, 15.991], [2.436, 0.53, 13.3], [0.771, 2.365, 14.172], [1.577, 9.861, 17.761], [3.498, 6.41, 13.652], [1.762, 2.564, 16.008], [2.393, 5.267, 12.247], [4.707, 1.792, 12.483], [7.73, 0.76, 15.761], [2.576, 8.707, 13.879], [0.203, 1.044, 18.021], [5.514, 0.678, 15.177], [4.076, 4.386, 15.336]]}, "structure_after_r2SCAN": {"cell_angstrom": [10.5, 10.5, 29.0], "elements": "O Si O Si O O O Si Si Si Si O O O O O O O Si O O O O O O O O Si Si O O O Si Si Si Si O O O O O Si O Si Si O O Si O O O Si Si Si O O Si O O O O O O O O O O Si Si O O Si O O O O Hf O Hf O Hf O O O O O O O Hf O O O O Hf O Hf Hf Hf Hf Hf O O O O O O O O Hf Hf O O O O O O O O Hf Hf O O Hf O Hf O O Hf O Hf O Hf O O Hf O Hf O Hf Hf O Hf O O O O Tb Tb O O Tb O O Tb Tb O O Tb O Tb Tb O O O", "tags": "11100011011101111000110011011101001011001111000111100000000100000100000112211211111112122112122122112222121111211122211212222222211211212212112211111111111111111111", "positions_angstrom": [[8.756, 3.288, 11.716], [3.414, 1.772, 12.046], [6.293, 2.967, 9.412], [8.991, 2.382, 6.324], [5.299, 9.043, 7.223], [9.316, 6.219, 5.238], [10.329, 0.5, 14.448], [9.389, 2.061, 10.927], [4.609, 7.704, 7.806], [10.148, 5.076, 13.756], [5.979, 4.475, 9.975], [2.034, 9.437, 10.102], [9.418, 9.768, 7.585], [-0.051, 2.514, 9.822], [6.759, 5.6, 9.176], [1.787, 7.35, 11.583], [4.298, 9.623, 11.36], [3.86, 3.095, 8.111], [1.38, 1.75, 6.683], [6.755, 5.609, 5.23], [7.664, 3.006, 16.148], [4.295, 8.015, 9.361], [10.026, 8.776, 5.237], [5.055, 3.831, 5.972], [2.965, 3.213, 12.641], [8.186, 1.267, 10.181], [8.08, 2.36, 7.678], [3.648, 9.468, 9.916], [8.304, 4.824, 11.568], [6.661, 4.714, 11.453], [10.437, 7.407, 7.436], [10.244, 1.217, 11.989], [5.292, 5.45, 5.904], [2.692, 6.386, 6.255], [1.54, 2.369, 9.63], [8.342, 5.941, 8.864], [0.923, 4.709, 12.88], [9.074, 5.381, 10.184], [0.071, 2.704, 6.596], [8.96, 0.892, 5.619], [1.947, 4.002, 9.632], [0.959, 8.583, 10.977], [8.904, 5.641, 12.815], [9.866, 10.46, 12.999], [9.948, 10.167, 6.087], [8.339, 5.241, 7.423], [8.464, 3.611, 5.405], [7.261, 1.739, 8.923], [8.26, 10.357, 13.048], [0.317, 9.28, 12.339], [4.332, 4.9, 9.817], [4.161, 2.634, 6.589], [5.199, 0.071, 7.738], [8.218, 5.172, 5.804], [0.951, 0.298, 6.085], [2.693, 2.35, 5.917], [10.4, 7.28, 5.805], [2.547, 5.174, 7.348], [3.906, 0.121, 8.716], [10.254, 8.462, 9.894], [8.208, 7.57, 8.704], [5.4, 6.366, 7.271], [3.919, 6.022, 5.221], [6.625, 0.3, 8.446], [1.715, 1.569, 8.246], [2.435, 1.628, 10.702], [4.995, 1.237, 6.612], [9.597, 8.398, 8.435], [3.162, 4.442, 8.676], [3.12, 7.67, 7.149], [1.366, 6.71, 5.403], [4.206, 6.042, 14.804], [2.768, 6.555, 15.369], [2.227, 9.838, 23.333], [2.228, 6.34, 23.337], [7.729, 6.0, 15.863], [4.259, 4.663, 19.111], [2.225, 2.837, 23.333], [7.077, 2.826, 18.146], [5.646, 4.446, 17.637], [4.415, 1.118, 19.144], [3.389, 9.444, 15.571], [3.257, 2.822, 19.416], [3.2, 6.584, 18.871], [5.836, 9.917, 19.697], [4.632, 4.59, 21.324], [5.591, 8.31, 17.655], [9.881, 4.596, 21.322], [3.378, 8.089, 22.909], [8.108, 7.741, 18.235], [0.629, 9.861, 19.645], [9.885, 8.088, 21.324], [9.682, 3.599, 14.391], [3.374, 1.088, 22.906], [7.153, 1.091, 21.52], [8.965, 4.568, 16.141], [0.792, 9.838, 21.804], [6.042, 6.34, 21.808], [5.362, 9.084, 15.582], [9.945, 8.181, 19.146], [9.878, 1.094, 21.321], [1.907, 4.59, 21.519], [9.918, 9.842, 23.272], [9.916, 2.842, 23.273], [5.732, 6.34, 19.571], [9.92, 6.34, 23.279], [8.301, 0.957, 17.691], [10.65, 4.282, 17.411], [4.398, 8.069, 19.291], [9.77, 4.425, 19.284], [7.157, 4.591, 21.518], [3.272, 1.34, 17.416], [0.602, 2.866, 19.621], [10.676, 6.276, 19.569], [4.628, 1.089, 21.323], [7.479, 6.339, 23.336], [4.669, 9.841, 23.281], [3.365, 9.757, 18.955], [6.658, 6.383, 17.427], [8.624, 1.09, 22.905], [0.619, 8.157, 17.521], [4.669, 6.337, 23.277], [8.628, 8.089, 22.907], [1.912, 8.089, 21.517], [3.374, 4.587, 22.907], [7.476, 2.842, 23.334], [7.159, 8.088, 21.519], [6.038, 2.841, 21.807], [7.478, 9.838, 23.334], [9.795, 1.02, 19.175], [8.677, 9.818, 19.531], [6.04, 9.839, 21.808], [8.581, 2.735, 19.478], [7.274, 9.565, 16.131], [0.789, 2.84, 21.804], [2.918, 4.478, 17.575], [8.626, 4.59, 22.907], [1.903, 1.089, 21.517], [1.862, 2.78, 17.796], [0.791, 6.341, 21.808], [8.148, 4.867, 18.137], [7.216, 9.691, 18.19], [4.634, 8.095, 21.326], [4.666, 2.839, 23.276], [5.786, 1.256, 17.624], [5.77, 2.832, 19.708], [6.057, 10.606, 12.584], [4.461, 2.501, 15.695], [10.364, 5.88, 15.136], [5.274, 8.892, 13.654], [1.55, 6.165, 17.03], [5.317, 6.959, 15.635], [2.82, 0.71, 13.151], [1.175, 2.423, 13.891], [1.931, 9.958, 17.291], [4.007, 6.528, 13.218], [2.18, 2.727, 15.669], [2.782, 5.322, 11.963], [4.974, 1.761, 11.724], [8.087, 0.935, 15.382], [3.142, 8.822, 13.312], [0.537, 1.156, 17.579], [5.867, 0.878, 14.674], [4.551, 4.481, 14.88]]}, "notes_on_the_results": {"known_limit": "Where our DFT code holds a lanthanide's 4f shell in the core, it uses pslibrary's PAW files with an added f projector. That projector was set by agreement with VASP, so a repeat in VASP isn't wholly independent. "}, "run_times": ["melt and quench of 2 cells with the learned potential PET-MAD, 64 runs (164 atoms): 2,140 to 5,360 s each on 4 vCPUs (AMD EPYC, Intel Xeon).", "r²SCAN relaxation in our DFT code, 128 runs (164 atoms): 125 to 1,209 s each on 16 vCPUs (AMD EPYC, Intel Xeon).", "HSE06 single point in our DFT code, 4 runs (164 atoms): 485 to 1,834 s each on 16 vCPUs (AMD EPYC, Intel Xeon)."]}